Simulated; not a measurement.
{"formula": "Li3Ni2SbO6", "space_group": "C2/m", "property": "dielectric response", "method": {"name": "r²SCAN+U (U = 2.4 eV on Ni) finite displacements for the vibrations and the Born charges, by forces and Berry phases, and HSE06 perturbation theory for the electronic permittivity, at 0 K, in its magnetic order and averaged over that order's domains", "program": "dft", "known_error": "In our tests of this method on magnetic insulators in which HSE06 gave a value, most of them with a U, the electronic permittivity was typically 5% from the measured one (12 crystals, whose mean errors reached 10%), and the static one typically 7% (15, many measured at room temperature, whose mean errors reached 21%)."}, "notes": ["Perturbation theory here doesn't take r²SCAN with spin, so the electronic permittivity is HSE06's, on the same structure.", "The indices and the reflectance, at normal incidence, hold well below the gap and above the vibrations, and the polarisability is by Clausius and Mossotti's relation. A single permittivity is a mean over directions, and the single index and the reflectance follow from the mean electronic permittivity. The principal indices are listed lowest first, and the birefringence is their spread.", "Tensors have x along a and y in the plane of a and b, and a Born tensor is that of the atom at its site's listed position, with a row for each direction of the field. An element's sites are numbered in the structure's order.", "The listed frequencies are harmonic, at Γ and transverse, with each degenerate set given once. Stability away from Γ wasn't calculated.", "The values leave out spin–orbit coupling.", "The remaining notes are on the crystal's structure and ground state.", "In our tests on oxides of divalent Mn or Ni, the gap in r²SCAN with a U was mostly too narrow, by up to 1.8 eV.", "r²SCAN+U can choose the wrong magnetic order, or give one to a crystal that really has none."], "caution": "The crystal's structure or ground state is in some doubt; see the notes after the results.", "values": {"static_permittivity": 14.6, "electronic_permittivity": 3.63, "ionic_permittivity": 11.0, "refractive_index": 1.91, "principal_refractive_indices": [1.777, 1.967, 1.968], "birefringence": 0.191, "reflectance_below_the_gap": 0.097, "electronic_polarisability_Å3_per_formula_unit": 12.5, "static_permittivity_tensor": [[17.7, 0, -0.2], [0, 15.7, 0], [-0.2, 0, 10.4]], "electronic_permittivity_tensor": [[3.87, 0, 0], [0, 3.87, 0], [0, 0, 3.16]], "born_charges_e": [{"site": "Li1", "mean": 1.22, "tensor": [[1.19, 0, -0.01], [0, 0.98, 0], [0, 0, 1.48]]}, {"site": "Li2", "mean": 1.22, "tensor": [[1.04, 0, 0.01], [0, 1.15, 0], [0.01, 0, 1.48]]}, {"site": "Ni", "mean": 1.81, "tensor": [[2.16, 0, 0.01], [0, 2.16, 0], [0, 0, 1.11]]}, {"site": "Sb", "mean": 4.24, "tensor": [[4.83, 0, 0], [0, 4.83, 0], [0.02, 0, 3.07]]}, {"site": "O1", "mean": -1.9, "tensor": [[-2.2, 0, 0.06], [0, -1.92, 0], [0.1, 0, -1.6]]}, {"site": "O2", "mean": -1.93, "tensor": [[-2.01, 0.13, -0.03], [0.11, -2.15, 0.07], [-0.06, 0.11, -1.64]]}], "infrared_active_frequencies_cm-1": [144, 172, 192, 265, 271, 282, 330, 334, 348, 357, 368, 407, 411, 465, 492, 569, 590, 601], "permittivity_that_each_adds": [1.67, 0.85, 1.9, 0.19, 0.0, 0.32, 0.0, 0.51, 1.6, 1.82, 1.33, 0.3, 0.07, 0.0, 0.03, 0.1, 0.14, 0.13], "other_optical_frequencies_cm-1": [178, 251, 262, 282, 291, 334, 335, 358, 371, 448, 456, 509, 531, 541, 637], "highest_polar_longitudinal_frequency_cm-1": 690}, "structure": {"cell": {"a": 5.181, "b": 8.964, "c": 5.135, "beta": 109.74}, "sites": [["Li", "2a", 0, 0, 0], ["Li", "4g", 0, 0.3248, 0], ["Ni", "4h", 0, 0.1664, 0.5], ["Sb", "2d", 0, 0.5, 0.5], ["O", "4i", 0.2578, 0, 0.7287], ["O", "8j", 0.237, 0.3404, 0.7333]], "relaxed_in": "r²SCAN+U (U = 2.4 eV on Ni)", "starting_structure": "a measured one from the Crystallography Open Database"}, "ground_state": {"method": "r²SCAN+U", "program": "dft", "energy_above_hull_meV_per_atom": 0, "magnetic_order": "antiferromagnetic"}, "notes_on_the_results": {"notes": ["Of the 11.0 that the ions add to the mean permittivity, 1.90 comes from the vibration at 192 cm⁻¹ (kinetic energy 93% Li), 1.82 from that at 357 cm⁻¹ (53% O and 37% Li) and 1.67 from that at 144 cm⁻¹ (57% Li, 20% Sb and 19% Ni). The polar vibrations' mean frequency, weighted by what each adds and taken over inverse squares, is 227 cm⁻¹.", "The lowest optical vibration's kinetic energy is 57% Li, 20% Sb and 19% Ni, and the highest one's 100% O.", "The structure's symmetry forbids piezoelectricity.", "For comparison, the crystal was relaxed again and calculated wholly in PBEsol, with a U of 6.2 eV on Ni. Its volume there is 0.2% larger. Its gap on the k-mesh is then 3.16 eV. That gives a mean electronic permittivity of 4.03 and a static one of 15.5, with the lowest vibration at 144 cm⁻¹. That relaxation, and any run in PBEsol with phonons or Berry phases, count in this record's times, but not in its values.", "The remaining notes are on the crystal's structure and ground state.", "Learned potentials relaxed some other structures of this formula and put them higher, and DFT didn't calculate them, so one may still be lower."]}, "run_times": {"this_property": ["r²SCAN+U finite-difference Γ-point phonons with their ground state (24 atoms, 48 k-points, spin-polarised): 4.5 min on 16 vCPUs (AMD EPYC).", "r²SCAN+U single point with Berry-phase polarisation, 37 runs (24 atoms, 75 k-points, spin-polarised): 11 to 59 s each on 16 vCPUs, summing to 14 min.", "HSE06 single point (24 atoms, 12 k-points, spin-polarised): 16 s on 16 vCPUs (AMD EPYC).", "HSE06 DFPT permittivity and Born charges with their ground state (24 atoms, 12 k-points, further k-points of its own for the field's response, spin-polarised): 3.3 min on 16 vCPUs (AMD EPYC).", "PBEsol+U single point, 2 runs (24 atoms, spin-polarised): 7 s (48 k-points) and 17 s (192 k-points) on 16 vCPUs (AMD EPYC).", "PBEsol+U relaxation (24 atoms, 48 k-points, spin-polarised, 6 steps): 16 s on 16 vCPUs (AMD EPYC).", "PBEsol+U single point with band energies, 2 runs (24 atoms, 192 k-points, spin-polarised): 21 s (bands at 34 k-points) and 31 s (bands at 133 k-points) on 16 vCPUs (AMD EPYC).", "PBEsol+U DFPT Γ-point phonons, permittivity and Born charges with their ground state (24 atoms, 48 k-points, further k-points of its own for the field's response, spin-polarised): 86 s on 16 vCPUs (Intel Xeon).", "Together these used 6.6 vCPU-hours."]}}